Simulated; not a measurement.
{"formula": "Tl2MnAs2S5", "space_group": "Cmce", "property": "magnetic ground state among collinear orders", "method": {"name": "r²SCAN", "program": "dft", "known_error": "On insulators without a U in our tests, it told rightly whether a magnet has a net moment or is an antiferromagnet in 124 of 135, missed measured ordered moments by 0.4 μB on average, and gave an order to 9 of 22 that really have none. Its competing phases and elements may have used any of our builds. Put on one zero, their energies agreed within 0.13 meV per atom in nine of ten, but about one magnetic run in fifty ended in another state."}, "notes": ["The moments are spins alone, and a site's is that within a sphere whose radius is about 0.4 of its atom's shortest bond.", "The values with spin–orbit coupling rest on a further run, with no atom moved and the spins started along c. All the others leave it out."], "caution": "Some of these results are doubtful; see the notes after them.", "values": {"magnetic_order": "antiferromagnetic", "kind_of_order_is_decided_in_this_method": true, "net_moment_μB_per_formula_unit": 0.0, "site_moments_μB": {"Mn": [4.33, -4.33]}, "with_spin_orbit": {"sizes_of_spin_moments_μB": {"Mn": 4.33}}, "without_it_on_the_same_k_points": {"sizes_of_spin_moments_μB": {"Mn": 4.33}}, "list_of_orders": [{"order": "the ground state's order (spins opposed in all of the Mn–Mn pairs at 3.83 Å, all at 7.75 Å and all at 8.60 Å)", "energy_meV_per_magnetic_atom": -7.9}, {"order": "spins opposed in all of the Mn–Mn pairs at 3.83 Å, all at 7.75 Å and half at 8.60 Å", "energy_meV_per_magnetic_atom": -7.9}, {"order": "spins opposed in all of the Mn–Mn pairs at 3.83 Å, all at 7.75 Å and none at 8.60 Å", "energy_meV_per_magnetic_atom": -7.8}, {"order": "spins opposed in all of the Mn–Mn pairs at 3.83 Å, none at 7.75 Å and all at 8.60 Å", "energy_meV_per_magnetic_atom": -6.5}, {"order": "parallel spins", "energy_meV_per_magnetic_atom": 0}]}, "structure": {"cell": {"a": 15.489, "b": 7.672, "c": 16.892}, "sites": [["Tl", "8d", 0.1474, 0, 0], ["Tl", "8f", 0, 0.0931, 0.1785], ["Mn", "8e", 0.25, 0.1503, 0.25], ["As", "16g", 0.1158, 0.0288, 0.6071], ["S", "8f", 0, 0.1598, 0.3807], ["S", "16g", 0.1354, 0.1039, 0.7355], ["S", "16g", 0.2195, 0.171, 0.3984]], "relaxed_in": "r²SCAN", "starting_structure": "a measured one from the Crystallography Open Database"}, "ground_state": {"method": "r²SCAN", "program": "dft", "energy_above_hull_meV_per_atom": 6}, "notes_on_the_results": {"notes": ["By their coarse meshes of k-points, the list's energies can be several meV off.", "Spins are opposed in all of the Mn–Mn pairs at 3.84 Å. The spins form (110) layers 1.4 to 2.1 Å apart, two up and two down.", "This is the lowest state found from 15 collinear starts. The list's distances and energies, per Mn, are from rougher runs with fewer k-points, on the structure relaxed from parallel spins. With the two compared states relaxed and with the full k-points, this state lies 8.0 meV per Mn below parallel spins. The list leaves out further states, from −6.3 up.", "Without a U, the gap in r²SCAN of a compound with moments on an open d shell can be several times too narrow."]}}